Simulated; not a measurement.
{"formula": "HfZrO4", "space_group": "P-1", "property": "a dopant's or impurity's charge states, levels and formation energy", "of": {"defect": "interstitial Al"}, "series": ["Guests between the atoms in HfZrO4 (P-1)", "Al between the atoms in different crystals"], "results": {"r²SCAN": {"method": {"name": "r²SCAN supercell at one k-point, searched from several starting structures in PBEsol, corrected for its size, and set against HSE06's band edges, with the energies of the states that are stable or nearly so from a larger supercell of 144 atoms", "program": "VASP 6.6.1 for the supercells and the alignment of the band edges, and our DFT code for the host's permittivities, gap in HSE06 and competing phases, with our own scripts for the search, the relaxations and the size correction", "known_error": "As it's run here, against 10 measured levels of interstitials (all in Si or Ge), this method was 0.08 eV off on average, or 7% of the gap (18% at worst), where guessing mid-gap is 27% off. Any that it didn't find in the gap (2) count as at its edge. That passed our mark. The tests of the method as it's run here weren't blind: the calculation, and our rules for which values count, were refined after results on those cases had been seen, though nothing was fitted to them. Formation energies were checked only for 8 interstitial 3d metals in Si, and were 0.43 eV (16%) from measured ones on average, and mostly too low.", "formation_energies": "They are VASP's, all lowered by 0.04 eV, which is our DFT code's difference from it on single points at a charge of +3, each with its own elements. That is because VASP's PAW files here are lighter. At a charge of −1 the shifted energy still lies about 0.14 eV below our DFT code's."}, "values": {"host_band_gap_in_HSE06_eV": 5.38, "stable_charges": [3, 1, 0, -1], "further_charges_may_be_stable": true, "transition_levels": [{"charges": "+3/+1", "above_valence_band_eV": 4.36, "below_conduction_band_eV": 1.02}, {"charges": "+1/0", "above_valence_band_eV": 4.88, "below_conduction_band_eV": 0.49}, {"charges": "0/-1", "above_valence_band_eV": 5.05, "below_conduction_band_eV": 0.32}], "formation_energy_with_fermi_level_at_valence_band_top_eV": {"+3": -8.73, "+2": -4.33, "+1": -0.01, "0": 4.88, "-1": 9.94}, "formation_energy_with_fermi_level_in_mid_gap_eV": -0.66, "growth_for_these_energies": {"favours_the_defect": "most", "chemical_potentials_from_elements_at_0_K_eV": {"Al": -0.49}, "in_equilibrium_with": ["solid ZrAl₂ from the Materials Project", "solid Al₂O₃ from the Materials Project", "solid ZrO₂ from the Materials Project"]}, "unpaired_electrons": {"+3": 0, "+1": 0, "0": 1, "-1": 0}, "capture_of_a_carrier": {"charge_before": 1, "captures": "hole", "zero_phonon_line_eV": 4.32, "relaxation_energy_eV": 1.65, "mean_phonon_energy_meV": null, "huang_rhys_factor": null, "classical_barrier_to_nonradiative_capture_eV": null, "emission_peak_if_radiative_eV": 2.68, "emission_width_at_300_K_eV": null}}, "bader_charges": {"method": "Bader's partition of r²SCAN's density in our DFT code, on VASP's structures and spins, in units of e. They are usually much smaller than formal charges.", "by_the_cell's_charge": {"+3": {"guest": 2.56, "nearest_neighbours": [{"element": "O", "count": 5, "mean_charge": -1.48, "in_the_perfect_crystal": -1.34}]}, "+1": {"guest": 1.76, "nearest_neighbours": [{"element": "O", "count": 4, "mean_charge": -1.49, "in_the_perfect_crystal": -1.35}]}, "0": {"guest": 2.11, "nearest_neighbours": [{"element": "O", "count": 4, "mean_charge": -1.49, "in_the_perfect_crystal": -1.33}]}, "−1": {"guest": 2.06, "nearest_neighbours": [{"element": "O", "count": 4, "mean_charge": -1.48, "in_the_perfect_crystal": -1.33}]}}}, "second_code": {"method": "Our DFT code repeated the stable states in r²SCAN as single points on VASP's structures and spins, with its own PAW files and its own energies of the elements. It then searched each for a lower electronic state, with the spin free and the atoms held. The structures, the band edges, any change in a larger supercell and any hydrogen-like estimate are taken from the first calculation, so those aren't checked.", "levels_above_valence_band": {"(+3/+1)": {"VASP_eV": 4.36, "dft_eV": 4.39, "difference_as_percent_of_the_gap": 0.5}, "(+1/0)": {"VASP_eV": 4.88, "dft_eV": 4.94, "difference_as_percent_of_the_gap": 1.0}, "(0/−1)": {"VASP_eV": 5.05, "dft_eV": 5.08, "difference_as_percent_of_the_gap": 0.5}}, "formation_energy_from_the_elements_in_mid_gap": {"VASP_eV": -1.11, "dft_eV": -1.14, "difference_as_percent": -3.3}, "search_by_charge": {"+3": "It found no state more than 0.05 eV lower.", "+1": "It found no state more than 0.05 eV lower.", "0": "It found no state more than 0.05 eV lower.", "−1": "It found no state more than 0.05 eV lower."}}, "g0w0": {"method": "Our DFT code ran G₀W₀ from r²SCAN, without spin–orbit coupling, on the host's own cell, with a k-mesh of 3×3×3, and on the defect's closed shells, with the supercell's 72 sites and one k-point. A closed shell's quasiparticle gives the level with the atoms held, and our own code corrects that for the cell's size, taking its charge as a point. VASP's energy of the relaxation that follows is added where an electron leaves, and subtracted where one arrives. A level that takes several electrons at once is the mean of its steps. These levels weren't converged in the cell's size or checked against measurements, and a d or f level can depend strongly on the functional from which G₀W₀ starts.", "host's_gap_eV": 5.74, "levels": {"(+1/0)": {"r²SCAN's_level_as_percent_of_HSE06's_gap": 91, "doubt": "Our DFT code warned of this quasiparticle, or it mixes several of r²SCAN's orbitals.", "G₀W₀'s_level_above_its_valence_band_eV": 5.23, "as_percent_of_its_gap": 91, "steps": [{"from_charge": 1, "to_charge": 0, "G₀W₀'s_level_with_the_atoms_held_eV": 5.58, "r²SCAN's_relaxation_energy_eV": 0.4, "change_in_a_larger_supercell_eV": 0.04}]}, "(0/−1)": {"r²SCAN's_level_as_percent_of_HSE06's_gap": 94, "G₀W₀'s_level_above_its_valence_band_eV": 5.22, "as_percent_of_its_gap": 91, "steps": [{"from_charge": -1, "to_charge": 0, "G₀W₀'s_level_with_the_atoms_held_eV": 4.3, "r²SCAN's_relaxation_energy_eV": 0.88, "change_in_a_larger_supercell_eV": 0.05}]}}}}, "HSE06": {"method": {"name": "HSE06 supercell at one k-point, with the atoms relaxed from where r²SCAN left them after a search in PBEsol, and corrected for its size, with r²SCAN's changes of energy in a larger supercell of 144 atoms", "program": "Our DFT code, after the semilocal runs in VASP 6.6.1, with our own scripts for the search, the relaxations and the size correction", "known_error": "As it's run here, against 9 measured levels of interstitials (all in Si or Ge), this method was 0.13 eV off on average, or 12% of the gap (28% at worst), where guessing mid-gap is 26% off. Any that it didn't find in the gap (2) count as at its edge. That missed our pass mark, since it lacked over a fifth of the levels. It gave no value for 1 more. The tests of the method as it's run here weren't blind: the calculation, and our rules for which values count, were refined after results on those cases had been seen, though nothing was fitted to them."}, "values": {"host_band_gap_eV": 5.45, "stable_charges": [3, 1, 0, -1], "further_charges_may_be_stable": true, "transition_levels": [{"charges": "+3/+1", "above_valence_band_eV": 4.42, "below_conduction_band_eV": 1.03}, {"charges": "+1/0", "above_valence_band_eV": 5.09, "below_conduction_band_eV": 0.36}, {"charges": "0/-1", "above_valence_band_eV": 5.19, "below_conduction_band_eV": 0.26}]}}, "DD-RSH-CAM": {"method": {"name": "DD-RSH-CAM supercell at one k-point, with the atoms relaxed from where r²SCAN left them after a search in PBEsol, and corrected for its size, with r²SCAN's changes of energy in a larger supercell of 144 atoms", "program": "Our DFT code, after the semilocal runs in VASP 6.6.1, with our own scripts for the search, the relaxations and the size correction", "known_error": "As it's run here, against 9 measured levels of interstitials (all in Si or Ge), this method was 0.23 eV off on average, or 20% of the gap (54% at worst), and mostly too high, where guessing mid-gap is 26% off. Any that it didn't find in the gap (2) count as at its edge. That missed our pass mark, since it lacked over a fifth of the levels. It gave no value for 1 more. The tests of the method as it's run here weren't blind: the calculation, and our rules for which values count, were refined after results on those cases had been seen, though nothing was fitted to them."}, "values": {"host_band_gap_eV": 6.53, "stable_charges": [3, 1, 0, -1], "further_charges_may_be_stable": true, "transition_levels": [{"charges": "+3/+1", "above_valence_band_eV": 5.12, "below_conduction_band_eV": 1.41}, {"charges": "+1/0", "above_valence_band_eV": 5.85, "below_conduction_band_eV": 0.67}, {"charges": "0/-1", "above_valence_band_eV": 5.96, "below_conduction_band_eV": 0.57}]}}}, "agreement": "The functionals r²SCAN, HSE06 and DD-RSH-CAM agree that this defect can turn positive (a donor level) or negative (an acceptor level), and that it is stable at a charge of +3, +1, 0 and −1. A level counts here however deep it is, and needn't dope the crystal. Further charges may be stable in each. Of the levels that can be compared, (0/−1) differs most: r²SCAN, HSE06 and DD-RSH-CAM put it 94%, 95% and 91% of the way up their gaps, and differ by 4% of the gap. These results aren't independent: the hybrids start from r²SCAN's structures and spins, or from each other's, and try no other charge, and r²SCAN takes HSE06's band edges.", "formation_energy_from_the_elements_in_mid_gap": {"about": "The guest comes from its element at 0 K, and any atom that it replaces returns to its own, so no compound limits their chemical potentials. The Fermi level is in the middle of HSE06's gap, and each method has its own lowest charge there. The elements have r²SCAN's structures and magnetic orders in each method, but for weak moments and moves worth under 0.05 eV, and any change that r²SCAN found in a larger supercell is added in each. Unless it's noted otherwise, the r²SCAN and rev-vdW-DF2 values are VASP's, shifted by our DFT code's difference from it on single points in r²SCAN. The HSE06 value comes from the same code and supercells as its levels, with no dispersion forces. The rev-vdW-DF2 value comes from single points in VASP on r²SCAN's structures and spins, at each charge within 0.5 eV of the lowest in r²SCAN. HSE06's and rev-vdW-DF2's formation energies haven't been checked against measurements.", "r²SCAN": {"program": "VASP, shifted towards our DFT code", "charge": 3, "energy_eV": -1.14}, "HSE06": {"program": "our DFT code", "charge": 3, "energy_eV": -1.11, "by_charge_with_fermi_level_at_valence_band_top_eV": {"+3": -9.29, "+1": -0.45, "0": 4.64, "−1": 9.82}}, "rev-vdW-DF2": {"program": "VASP, shifted towards our DFT code", "charge": 3, "energy_eV": -0.8}, "agreement": {"on_the_sign": "they agree", "spread_eV": 0.34, "spread_as_percent_of_the_mean_size": 33}}, "explaining_quantities": {"about": "These are for the first supercell, and the charges that came out stable, except those whose energy is only an estimate. Each functional relaxes from the last one's structure, and stops once it's predicted to gain under 8 meV more (16 in r²SCAN, after its first step), so distances may be a few hundredths of an Å off its own minimum, or still the last one's. One k-point can split bonds that should be equal, by as much as 6% for a soft centre in a narrow gap, and so a splitting of that size doesn't show a real distortion. A guest's move off its site may be false too. Orbitals are Kohn–Sham ones at the supercell's one k-point, which misses the band edges, and count from that functional's own valence-band top with no correction for the cell's charge, so they aren't transition levels. The nearest atoms needn't all be bonded.", "host_band_edges_on_r²SCAN's_structure_with_the_mean_potentials_aligned": {"r²SCAN": {"valence_band_top_eV": 0.0, "conduction_band_bottom_eV": 4.29}, "HSE06": {"valence_band_top_eV": -0.7, "conduction_band_bottom_eV": 4.68}}, "host_static_permittivity_in_r²SCAN_principal_values": [15.5, 19.6, 21.4], "r²SCAN": {"moments_and_shares": "within VASP's atomic spheres", "by_charge": {"+3": {"nearest_atoms_Å": {"O": [1.79, 1.82, 1.86, 1.88, 1.89]}, "largest_move_of_a_host_atom_Å": 0.39, "the_cell's_moment_μB": 0, "highest_filled_orbital": {"eV": -0.17, "percent_on_the_guest": 0}, "lowest_empty_orbital": {"eV": 4.38, "percent_on_the_guest": 0}}, "+1": {"nearest_atoms_Å": {"O": [1.77, 1.81, 1.89, 2.01]}, "largest_move_of_a_host_atom_Å": 0.3, "the_cell's_moment_μB": 0, "highest_filled_orbital": {"eV": 2.65, "percent_on_the_guest": 14}, "lowest_empty_orbital": {"eV": 4.39, "percent_on_the_guest": 1}}, "0": {"nearest_atoms_Å": {"O": [1.86, 1.87, 1.91, 1.94]}, "largest_move_of_a_host_atom_Å": 0.28, "the_cell's_moment_μB": 1, "moment_on_the_guest_μB": 0.07, "highest_filled_orbital": {"eV": 3.47, "percent_on_the_guest": 8}, "lowest_empty_orbital": {"eV": 4.44, "percent_on_the_guest": 0}}, "-1": {"nearest_atoms_Å": {"O": [1.93, 1.93, 1.93, 1.94]}, "largest_move_of_a_host_atom_Å": 0.27, "the_cell's_moment_μB": 0, "highest_filled_orbital": {"eV": 3.62, "percent_on_the_guest": 8}, "lowest_empty_orbital": {"eV": 4.49, "percent_on_the_guest": 1}}}}, "HSE06": {"moments_and_shares": "Hirshfeld's and Voronoi's, in our DFT code", "by_charge": {"+3": {"nearest_atoms_Å": {"O": [1.78, 1.82, 1.86, 1.87, 1.89]}, "largest_move_of_a_host_atom_Å": 0.4, "the_cell's_moment_μB": 0, "highest_filled_orbital": {"eV": -0.17, "percent_on_the_guest": 0}, "lowest_empty_orbital": {"eV": 5.55, "percent_on_the_guest": 1}}, "+1": {"nearest_atoms_Å": {"O": [1.77, 1.82, 1.88, 2.02]}, "largest_move_of_a_host_atom_Å": 0.3, "the_cell's_moment_μB": 0, "highest_filled_orbital": {"eV": 3.1, "percent_on_the_guest": 26}, "lowest_empty_orbital": {"eV": 5.51, "percent_on_the_guest": 8}}, "0": {"nearest_atoms_Å": {"O": [1.85, 1.88, 1.92, 1.94]}, "largest_move_of_a_host_atom_Å": 0.29, "the_cell's_moment_μB": 1, "moment_on_the_guest_μB": 0.15, "highest_filled_orbital": {"eV": 4.01, "percent_on_the_guest": 18}, "lowest_empty_orbital": {"eV": 5.62, "percent_on_the_guest": 1}}, "-1": {"nearest_atoms_Å": {"O": [1.93, 1.94, 1.95, 1.95]}, "largest_move_of_a_host_atom_Å": 0.27, "the_cell's_moment_μB": 0, "highest_filled_orbital": {"eV": 4.14, "percent_on_the_guest": 20}, "lowest_empty_orbital": {"eV": 5.64, "percent_on_the_guest": 1}}}}, "DD-RSH-CAM": {"moments_and_shares": "Hirshfeld's and Voronoi's, in our DFT code", "by_charge": {"+3": {"nearest_atoms_Å": {"O": [1.76, 1.81, 1.84, 1.87, 1.88]}, "largest_move_of_a_host_atom_Å": 0.42, "the_cell's_moment_μB": 0, "highest_filled_orbital": {"eV": -0.17, "percent_on_the_guest": 0}, "lowest_empty_orbital": {"eV": 6.62, "percent_on_the_guest": 1}}, "+1": {"nearest_atoms_Å": {"O": [1.75, 1.8, 1.85, 2.02]}, "largest_move_of_a_host_atom_Å": 0.31, "the_cell's_moment_μB": 0, "highest_filled_orbital": {"eV": 3.54, "percent_on_the_guest": 27}, "lowest_empty_orbital": {"eV": 6.59, "percent_on_the_guest": 8}}, "0": {"nearest_atoms_Å": {"O": [1.83, 1.88, 1.91, 1.92]}, "largest_move_of_a_host_atom_Å": 0.28, "the_cell's_moment_μB": 1, "moment_on_the_guest_μB": 0.15, "highest_filled_orbital": {"eV": 4.38, "percent_on_the_guest": 20}, "lowest_empty_orbital": {"eV": 6.7, "percent_on_the_guest": 1}}, "-1": {"nearest_atoms_Å": {"O": [1.91, 1.91, 1.96, 1.95]}, "largest_move_of_a_host_atom_Å": 0.27, "the_cell's_moment_μB": 0, "highest_filled_orbital": {"eV": 4.56, "percent_on_the_guest": 21}, "lowest_empty_orbital": {"eV": 6.71, "percent_on_the_guest": 2}}}}}, "structure": {"host": {"relaxed_in": "r²SCAN", "relaxed_by": "our DFT code", "cell": {"a": 5.133, "b": 5.204, "c": 5.312, "alpha": 89.89, "beta": 80.57, "gamma": 89.85}, "sites": [["Hf", "2i", 0.2229, 0.4587, 0.2084], ["Zr", "2i", 0.2246, 0.0427, 0.7095], ["O", "2i", 0.0505, 0.7554, 0.9784], ["O", "2i", 0.052, 0.7403, 0.4782], ["O", "2i", 0.4289, 0.167, 0.3435], ["O", "2i", 0.4318, 0.3345, 0.8447]], "starting_structure": "an ordered model of a disordered alloy, made by putting other elements into a structure from the Materials Project or the Crystallography Open Database and relaxing it with the learned potential PET-OMat"}, "defect_in_r²SCAN": {"supercell_vectors_Å": [[-6.006, 5.199, -5.218], [-6.042, -5.209, -5.214], [-3.35, 0.023, 10.493]], "the_16_nearest_atoms_from_the_guest_by_charge_Å": {"+3": [["O", -0.85, -1.41, -0.71], ["O", -0.22, 0.92, -1.55], ["O", -0.36, -0.57, 1.74], ["O", 0.21, 1.69, 0.81], ["O", 1.7, -0.8, 0.13], ["Hf", 1.65, 0.52, 1.87], ["Hf", -2.24, 0.01, -1.57], ["O", -2.61, 1.41, -0.04], ["O", 2.61, 1.53, 0.02], ["Zr", -1.61, -2.24, 1.23], ["Zr", 0.94, -2.67, -1.07], ["Zr", 1.02, 2.67, -1.02], ["O", 1.55, -1.13, -2.45], ["O", -3.16, -1.05, 0.19], ["O", 0.15, -3.24, 0.87], ["Hf", 3.15, 0.04, -1.48]], "+1": [["O", 1.25, -1.25, -0.09], ["O", 0.92, 1.26, 0.92], ["O", -0.85, -0.86, 1.45], ["O", -1.43, -1.0, -1.01], ["Zr", -0.91, 0.68, -2.42], ["Hf", -0.47, -2.63, 0.21], ["Zr", -2.67, 0.27, 0.61], ["Hf", -0.45, 2.75, 0.09], ["O", 0.88, -0.44, -2.64], ["Zr", 2.75, 0.22, 0.69], ["O", -1.46, 1.75, 1.86], ["O", 0.29, 2.3, -1.83], ["O", -2.24, 1.78, -0.85], ["Zr", 0.1, 0.66, 2.92], ["O", 1.83, -0.41, 2.53], ["Hf", 2.07, -1.99, -2.01]], "0": [["O", 0.5, -1.66, 0.67], ["O", 0.17, 0.89, 1.63], ["O", 0.17, -0.77, -1.74], ["O", -0.28, 1.7, -0.9], ["Zr", -1.82, 0.21, -1.68], ["Zr", 2.03, -0.17, 1.5], ["O", -2.35, -1.44, -0.29], ["Hf", -1.2, 2.38, 0.93], ["O", 2.53, 1.35, -0.02], ["Hf", 1.38, -2.42, -1.21], ["O", -2.91, 1.37, -0.07], ["O", -1.72, -1.36, 2.37], ["Hf", -1.21, -2.85, 0.96], ["O", 2.97, -1.3, -0.23], ["Hf", 1.4, 2.85, -1.21], ["O", 1.98, 1.36, -2.62]], "-1": [["O", 0.07, 0.88, 1.72], ["O", -0.06, -0.87, -1.72], ["O", 0.4, -1.71, 0.81], ["O", -0.39, 1.71, -0.82], ["Zr", 1.94, -0.18, 1.55], ["Zr", -1.94, 0.19, -1.56], ["O", -2.48, -1.44, -0.16], ["O", 2.48, 1.44, 0.14], ["Hf", -1.29, 2.36, 1.04], ["Hf", 1.29, -2.36, -1.05], ["O", 3.01, -1.35, -0.07], ["O", -3.01, 1.36, 0.06], ["Hf", -1.31, -2.85, 1.07], ["Hf", 1.31, 2.85, -1.08], ["O", -1.83, -1.36, 2.48], ["O", 1.84, 1.36, -2.5]]}}}, "notes": {"on all the methods": ["Charges from +3 to −1 were calculated, in a supercell of 72 atoms whose images lie 9.5 Å apart. There, at one mean-value k-point, away from Γ, VASP relaxed 115 defect structures with PBEsol, and then, with r²SCAN, the best at each charge that the defect held. A relaxation stops, often at its first step in the second functional, once it is predicted to gain under 4 meV more in the first or 8 meV in the second (16 after its first step), and that gain is counted. One that runs out of steps may have up to 50 meV left. The size correction (after Kumagai and Oba) uses a static permittivity of 16 to 21 by axis. Of the structures in PBEsol, 60 began from random places, at charges of +3, +2, +1, 0 and −1, and one of these came to no usable end. Where PBEsol left other forms near the best there, the lowest few were relaxed in r²SCAN too. Last, four in PBEsol began from the best structure of a nearby charge. That stage, with its finds carried to nearby charges, lowered the first supercell's own state by 0.46 eV at +2. Since the first supercell's size can decide between close structures, one more of them, at a charge of −1, was relaxed in r²SCAN in a larger one too. No clearly lower state came of that.", "Only its likeliest places and some random ones were calculated, so a lower one may have been missed.", "A guest that takes a host atom's site, and leaves that atom between the others, can count as this defect too, but the search often misses such forms. The values aren't compared with those of the two as separate defects, which may cost less.", "Only the nearest neighbours are listed, so longer bonds may be left out.", "Every value leaves out spin–orbit coupling, which in r²SCAN hardly changes the host's gap.", "The host was relaxed with its symmetry kept. On a coarser k-mesh that both codes took, VASP's gap with the supercell's PAW files differs from our DFT code's in HSE06 by −0.027 eV (−0.5%), and in DD-RSH-CAM by −0.047 eV (−0.7%). The conduction-band bottom is set by our DFT code's gap, so depths below it from VASP's cells would change by as much against VASP's own.", "DD-RSH-CAM's share of exact exchange comes from the electronic permittivity in r²SCAN, and wasn't made self-consistent. Fitted to the screening in the random-phase approximation on r²SCAN's bands, its inverse range is 1.49 Å⁻¹.", "The search can still miss a lower structure. In 91 settled defects of a random sample, twelve further random starting structures at each charge that they held lowered the least energy at some Fermi level by over 0.1 eV in 11, in r²SCAN's first supercell. The median of those falls was 0.4 eV (17% of the gap), and the largest 1.9 eV. Counting unstable charges too, 27 of 424 states fell by over 0.1 eV. This record's values include no such further random structures.", "At a charge of +2, the stage with random starts replaced the search's earlier state, for a gain of under 0.5 eV. That earlier state didn't go on to any larger supercell or hybrid, where it could be the lower. ", "To scale any error here, 0.1 eV is 1.9% of this crystal's gap in HSE06. The tests and other runs of ours that the methods' notes cite mostly used earlier builds of the programs."], "on r²SCAN": ["Aligned by the mean electrostatic potential, HSE06's valence-band top lies 0.70 eV below r²SCAN's, and its conduction-band bottom 0.39 eV above r²SCAN's, whose gap is 4.29 eV with the supercell's settings. Unless it is said below, a deep level stays put while those edges move, so its depth changes by that edge's shift.", "With r²SCAN, VASP also relaxed the states that are stable or nearly so in a larger supercell, of 144 atoms whose images lie 12.4 Å apart, and corrected them likewise. That changed their energies by −0.06 eV at +3, −0.07 eV at +2, +0.01 eV at +2 with the electron trapped, −0.08 eV at +1, −0.04 eV at 0 and +0.01 eV at −1. The results include those changes, while the structures and the relaxation that follows a capture are the first cell's. Any other charge takes the change of the nearest one that was repeated without a trapped carrier. Counting from the valence-band top, the first cell alone gave (+3/+1) at 4.37 eV; (+1/0) at 4.84 eV; (0/−1) at 5.01 eV.", "The level (+3/+1) takes more than one electron at once, but there the charge +2 lies 0.04 eV higher, so near that a negative U isn't shown.", "At a charge of +3, it has 5 O at 1.79 to 1.89 Å. At a charge of +1, it has 4 O at 1.77 to 2.01 Å. At a charge of 0, with one unpaired electron and 59% of the atoms' spin on one Zr, it has 4 O at 1.86 to 1.94 Å. At a charge of −1, it has 4 O at 1.93 Å.", "From its element at 0 K, whatever else that would form, it costs 0.49 eV less.", "At a charge of +1 the defect can capture a hole from the valence-band top, which frees 4.32 eV. The atoms then move, by 8.5 amu^½ Å in mass-weighted distance, and give 1.65 eV to phonons, so the emission peaks at 2.68 eV. Of that relaxation, 0.32 eV is the correction for the cell's size, mostly for the ions' polarisation beyond it. The motion and its forces are only those within the cell. Any error in HSE06's gap passes into these energies. So this capture's relaxation probably includes a step from one well to another, which one pair of parabolas doesn't describe, and no phonon energy, Huang–Rhys factor, barrier or width is given. This capture is at the level (+2/+1), 4.32 eV above the valence-band top and 1.06 eV below the conduction-band bottom. That isn't among the levels above, since the state at a charge of +2 misses being stable by 0.04 eV where it comes nearest. In that state, with one unpaired electron and 65% of the atoms' spin on one Zr, it has 5 O at 1.83 to 1.99 Å. The hole is taken from its band's edge, though by this method it first traps itself in this crystal, by 0.35 eV, which would lower the zero-phonon line by as much. In our tests of an earlier version of this method in GaN, emission peaks were 0.15 to 0.9 eV too low, or 4 to 26% of its gap.", "O₂ is taken as no richer than at 1000 K and 1 bar, and all else is at 0 K. With the Fermi level less than 2.91 eV above the valence-band top its energy is below zero, so it would form until it had pushed the Fermi level back.", "The level (0/−1) lies inside r²SCAN's own conduction band, and would leave the gap if it moved with that edge to HSE06's. The charge 0 is stable by only 0.09 eV, which is within this method's error, so it may not be stable at all. HSE06 often makes so wide a gap too narrow, by a few tenths of an eV or, in the widest, by over 2 eV, so levels may lie further from one edge or both than is given, and one just inside the true gap may be missed. The edges' error also passes into the formation energies of charged states, and of those with a shallow or localised carrier.", "The chemical potentials rest on energies at 0 K in r²SCAN, by our DFT code, of the elements, the host and any competing phases, each relaxed within its symmetry and searched for lower magnetic states in small cells. Those phases were picked from lists of known and predicted crystals by earlier calculations and learned potentials' estimates, so one may have been missed. Unmeasured cells that seem to be only the host with a little of the guest weren't counted.", "Between the charges 0 and −1 this Al's Bader charge changes by only 0.05 e, so the carriers that make that difference probably lie mostly on the host's atoms."], "on HSE06": ["Our DFT code then relaxed the perfect cell and six of the defect's structures in HSE06, on the same lattice. The perfect cell's atoms moved by up to 0.02 Å, which gained 0.10 eV, and the defect's structures were given the same moves beforehand. The valence-band top and the gap of 5.45 eV are HSE06's by our DFT code for the crystal's own cell, whose atoms were relaxed likewise, but on a k-mesh and with its symmetry kept. That widened the gap by 0.07 eV.", "At each structure's end our DFT code searched for a lower electronic state, with the net spin free. The atoms were held in that search, so it can miss a state that is lower only once they have moved. For the states that count it found none more than 0.03 eV lower.", "With r²SCAN, VASP also relaxed the states that are stable or nearly so in a larger supercell, of 144 atoms whose images lie 12.4 Å apart, and corrected them likewise. That changed their energies by −0.06 eV at +3, −0.07 eV at +2, −0.08 eV at +1, −0.04 eV at 0 and +0.01 eV at −1. HSE06 wasn't run in that cell, and its energies at those charges are given the same changes. Any other charge takes the change of the nearest one that was repeated without a trapped carrier. Where its own electron is spread and not trapped, that state takes the change of the one without it.", "As the Fermi level rises through the gap, the defect's charge goes from +3 to +1, then 0, then −1. (+3/+1) lies 4.42 eV above the valence-band top and 1.03 eV below the conduction-band bottom. It takes more than one electron at once, but there the charge +2 lies 0.04 eV higher, so near that a negative U isn't shown. (+1/0) lies 5.09 eV above the valence-band top and 0.36 eV below the conduction-band bottom. (0/−1) lies 5.19 eV above the valence-band top and 0.26 eV below the conduction-band bottom.", "Counting from the valence-band top, the study from r²SCAN's energies, in HSE06's gap of 5.38 eV on r²SCAN's structure, has (+3/+1) at 4.36 eV; (+1/0) at 4.89 eV; (0/−1) at 5.06 eV.", "At a charge of +3, it has 5 O at 1.78 to 1.89 Å. At a charge of +1, it has 4 O at 1.77 to 2.02 Å. At a charge of 0, with one unpaired electron and 48% of the atoms' spin on one Zr, it has 4 O at 1.85 to 1.94 Å. At a charge of −1, it has 4 O at 1.94 Å.", "The defect's own relaxation in HSE06 gained 0.01 eV at +3, 0.02 eV at +2, 0.01 eV at +1, 0.01 eV at 0 and 0.01 eV at −1.", "The following capture's numbers are only for information, and aren't settled, since one of its two states isn't counted as stable. At a charge of +1 the defect can capture a hole from the valence-band top, which frees 4.38 eV. The atoms then move, by 8.5 amu^½ Å in mass-weighted distance, and give 1.71 eV to phonons, so the emission peaks at 2.67 eV. Of that relaxation, 0.36 eV is the correction for the cell's size, mostly for the ions' polarisation beyond it. The motion and its forces are only those within the cell. Any error in HSE06's gap passes into these energies. So this capture's relaxation probably includes a step from one well to another, which one pair of parabolas doesn't describe, and no phonon energy, Huang–Rhys factor, barrier or width is given. This capture is at the level (+2/+1), 4.38 eV above the valence-band top and 1.07 eV below the conduction-band bottom. That isn't among the levels above, since the state at a charge of +2 misses being stable by 0.04 eV where it comes nearest. In that state, with one unpaired electron and 52% of the atoms' spin on one Zr, it has 5 O at 1.81 to 1.98 Å.", "The charge 0 is stable by only 0.05 eV, which is within this method's error, so it may not be stable at all. HSE06 often makes so wide a gap too narrow, by a few tenths of an eV or, in the widest, by over 2 eV, so levels may lie further from one edge or both than is given, and one just inside the true gap may be missed."], "on DD-RSH-CAM": ["Our DFT code then relaxed the perfect cell and six of the defect's structures in DD-RSH-CAM, on the same lattice. The perfect cell's atoms moved by up to 0.06 Å, which gained 0.20 eV, and the defect's structures were given the same moves beforehand. The valence-band top and the gap of 6.53 eV are DD-RSH-CAM's by our DFT code for the crystal's own cell, whose atoms were relaxed likewise, but on a k-mesh and with its symmetry kept. That widened the gap by 0.14 eV. DD-RSH-CAM's share of exact exchange falls from 100% at short range to 21% at long range, which is the inverse of the crystal's electronic permittivity, and is half way between at 0.3 Å. Where a band edge is made of d levels whose shell isn't full, DD-RSH-CAM's gap can be far too wide: by 1 to 3 eV in the monoxides from MnO to NiO (Liu et al., 2020, J. Phys.: Condens. Matter 32, 015502). In our tests it is 0.7 eV too wide in TiO₂, whose shell is empty, and in LiCoO₂, whose cobalt has no moment, it is 6.5 eV where HSE06 gives 4.2.", "At each structure's end our DFT code searched for a lower electronic state, with the net spin free. The atoms were held in that search, so it can miss a state that is lower only once they have moved. For the states that count it found none more than 0.03 eV lower.", "With r²SCAN, VASP also relaxed the states that are stable or nearly so in a larger supercell, of 144 atoms whose images lie 12.4 Å apart, and corrected them likewise. That changed their energies by −0.06 eV at +3, −0.07 eV at +2, −0.08 eV at +1, −0.04 eV at 0 and +0.01 eV at −1. DD-RSH-CAM wasn't run in that cell, and its energies at those charges are given the same changes. Any other charge takes the change of the nearest one that was repeated without a trapped carrier. Where its own electron is spread and not trapped, that state takes the change of the one without it.", "As the Fermi level rises through the gap, the defect's charge goes from +3 to +1, then 0, then −1. (+3/+1) lies 5.12 eV above the valence-band top and 1.41 eV below the conduction-band bottom. It takes more than one electron at once, but there the charge +2 lies 0.04 eV higher, so near that a negative U isn't shown. (+1/0) lies 5.85 eV above the valence-band top and 0.67 eV below the conduction-band bottom. (0/−1) lies 5.96 eV above the valence-band top and 0.57 eV below the conduction-band bottom.", "Counting from the valence-band top, the study from r²SCAN's energies, in HSE06's gap of 5.4 eV, has (+3/+1) at 4.36 eV; (+1/0) at 4.89 eV; (0/−1) at 5.06 eV. That puts (+3/+1) 1.02 eV, (+1/0) 0.49 eV and (0/−1) 0.32 eV below HSE06's conduction-band bottom.", "At a charge of +3, it has 5 O at 1.76 to 1.88 Å. At a charge of +1, it has 4 O at 1.75 to 2.02 Å. At a charge of 0, with one unpaired electron and 49% of the atoms' spin on one Zr, it has 4 O at 1.83 to 1.92 Å. At a charge of −1, it has 4 O at 1.91 to 1.96 Å.", "The defect's own relaxation in DD-RSH-CAM gained 0.07 eV at +3, 0.06 eV at +2, 0.06 eV at +1, 0.05 eV at 0 and 0.04 eV at −1.", "The following capture's numbers are only for information, and aren't settled, since one of its two states isn't counted as stable. At a charge of +1 the defect can capture a hole from the valence-band top, which frees 5.08 eV. The atoms then move, by 8.7 amu^½ Å in mass-weighted distance, and give 1.68 eV to phonons, so the emission peaks at 3.40 eV. Of that relaxation, 0.33 eV is the correction for the cell's size, mostly for the ions' polarisation beyond it. The motion and its forces are only those within the cell. Any error in DD-RSH-CAM's gap passes into these energies. So this capture's relaxation probably includes a step from one well to another, which one pair of parabolas doesn't describe, and no phonon energy, Huang–Rhys factor, barrier or width is given. This capture is at the level (+2/+1), 5.08 eV above the valence-band top and 1.45 eV below the conduction-band bottom. That isn't among the levels above, since the state at a charge of +2 misses being stable by 0.04 eV where it comes nearest. In that state, with one unpaired electron and 54% of the atoms' spin on one Zr, it has 5 O at 1.79 to 1.97 Å.", "The charge 0 is stable by only 0.06 eV, which is within this method's error, so it may not be stable at all."]}, "run_times": ["HSE06 single point, with a search for lower states, in our DFT code (72 atoms): 23 s on one H200.", "HSE06 relaxation, with a search for lower states, in our DFT code (72 atoms): 20 s on one H200.", "HSE06 band edges of the host in our DFT code (12 atoms): 26 s on 16 vCPUs (AMD EPYC).", "HSE06 relaxation of the host's own cell in our DFT code (12 atoms): 180 s on 8 vCPUs (Intel Xeon).", "HSE06 band edges of the host in our DFT code (12 atoms): 40 s on 8 vCPUs (AMD EPYC).", "HSE06 relaxation, with a search for lower states, in our DFT code, 7 runs (73 atoms): 670 to 2,151 s each on 8 vCPUs (AMD EPYC, Intel Xeon).", "DD-RSH-CAM single point, with a search for lower states, in our DFT code (72 atoms): 27 s on one H200.", "DD-RSH-CAM relaxation, with a search for lower states, in our DFT code (72 atoms): 22 s on one H200.", "DD-RSH-CAM band edges of the host in our DFT code (12 atoms): 32 s on 16 vCPUs (AMD EPYC).", "DD-RSH-CAM relaxation of the host's own cell in our DFT code (12 atoms): 278 s on 8 vCPUs (Intel Xeon).", "DD-RSH-CAM band edges of the host in our DFT code (12 atoms): 132 s on 8 vCPUs (AMD EPYC).", "DD-RSH-CAM relaxation, with a search for lower states, in our DFT code, 7 runs (73 atoms): 1,396 to 2,169 s each on 8 vCPUs (AMD EPYC, Intel Xeon).", "HSE06 single point, with a search for lower states, in our DFT code (73 atoms): 883 s on 8 vCPUs (Intel Xeon).", "DD-RSH-CAM single point, with a search for lower states, in our DFT code (73 atoms): 1,653 s on 8 vCPUs (Intel Xeon).", "HSE06 single point of a reference in our DFT code (1 atoms): 11 s on 8 vCPUs (AMD EPYC).", "r²SCAN single point, with a search for lower states, in our DFT code, 5 runs (72 to 73 atoms): 45 to 171 s each on 8 vCPUs (AMD EPYC, Intel Xeon).", "r²SCAN single point of a reference in our DFT code (1 atoms): 3 s on 8 vCPUs (AMD EPYC).", "G₀W₀ of the host in our DFT code (12 atoms): 14 s on 16 vCPUs (AMD EPYC).", "G₀W₀ of a doped supercell in our DFT code, 2 runs (73 atoms): 206 to 212 s each on 16 vCPUs (Intel Xeon)."]}